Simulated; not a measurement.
{"formula": "MgCd4S5", "space_group": "I-4", "property": "point defect", "of": {"defect": "Li on Cd's site"}, "method": {"name": "r²SCAN+rVV10 supercell at one k-point, searched from several starting structures in PBEsol, corrected for its size, and set against HSE06's band edges", "program": "VASP 6.6.1, with our DFT code for the band edges and the permittivity, and pydefect 0.10.1 for the correction", "known_error": "Twenty-four acceptors' levels were 0.26 eV from measured ones on average, and mostly too deep, and localised holes were up to 0.8 eV too deep; formation energies were 0.5 eV off for Schottky and Frenkel pairs, nearly all in halides, and a like calculation of neutral oxygen vacancies was 0.8 eV off."}, "notes": ["Charges from +1 to −1 were calculated, in a supercell of 50 atoms whose images lie 10.9 Å apart. There, at one mean-value k-point, away from Γ, VASP relaxed nine defect structures with PBEsol, and then, with r²SCAN+rVV10, the best at each charge that the defect held. A relaxation stops, often at its first step in the second functional, once it is predicted to gain under 4 meV more in the first or 8 meV in the second, and that gain is counted. One that runs out of steps may have up to 50 meV left. The size correction (after Kumagai and Oba) uses a static permittivity of 8.2.", "The remaining notes are on the crystal's structure and ground state.", "The gap in r²SCAN+rVV10 is typically 20 to 30% too narrow, by our tests."], "caution": "Some of these results are doubtful; see the notes after them.", "structure": {"cell": {"a": 9.181, "c": 5.81}, "sites": [["Mg", "2a", 0, 0, 0], ["Cd", "8g", 0.1005, 0.2981, 0.5008], ["S", "2c", 0, 0.5, 0.25], ["S", "8g", 0.0966, 0.8053, 0.7585]], "relaxed_in": "r²SCAN+rVV10", "starting_structure": "a calculated one, made by putting other elements into a structure from the Materials Project or the Crystallography Open Database and relaxing it with the learned potential PET-OMat"}, "values": {"host_band_gap_eV": 2.58, "stable_charges": [1, 0, -1], "transition_levels": [{"charges": "+1/0", "above_valence_band_eV": 0.4, "below_conduction_band_eV": 2.18}, {"charges": "0/-1", "above_valence_band_eV": 0.49, "below_conduction_band_eV": 2.1, "kind": "hole localised at the defect"}], "formation_energy_with_fermi_level_at_valence_band_top_eV": {"+1": 0.85, "0": 1.25, "-1": 1.74}, "formation_energy_with_fermi_level_in_mid_gap_eV": 0.45, "growth_for_these_energies": {"favours_the_defect": "most", "chemical_potentials_from_elements_at_0_K_eV": {"Li": -2.26, "Cd": -1.56}, "in_equilibrium_with": ["the phases into which the crystal would decompose, in its place", "solid CdS from the Materials Project", "solid MgS from the Materials Project", "solid Li₂S from the Materials Project", "solid MgS₂ (structure by analogy)"]}, "unpaired_electrons": {"+1": 0, "0": 1, "-1": 0}, "capture_of_a_carrier": {"charge_before": 0, "captures": "electron", "zero_phonon_line_eV": 2.1, "relaxation_energy_eV": 0.59, "mean_phonon_energy_meV": 22, "huang_rhys_factor": 26.9, "classical_barrier_to_nonradiative_capture_eV": 0.95, "emission_peak_if_radiative_eV": 1.5, "emission_width_at_300_K_eV": 0.42}}, "ground_state": {"method": "r²SCAN+rVV10", "program": "our DFT code", "energy_above_hull_meV_per_atom": 14, "magnetic_order": "none"}, "notes_on_the_results": {"notes": ["Aligned by the mean electrostatic potential, HSE06's valence-band top lies 0.38 eV below r²SCAN+rVV10's, and its conduction-band bottom 0.23 eV above r²SCAN+rVV10's, whose gap is 1.97 eV with the supercell's settings. Unless it is said below, a deep level stays put while those edges move, so its depth changes by that edge's shift.", "At the level (0/−1) the hole is localised on a single S (one with 3 Cd and 1 Li neighbours). Its energy is taken from the orbital that it empties, in the distorted cell with that orbital filled, since r²SCAN would spread it out, and moves with the valence-band top from r²SCAN to HSE06.", "At a charge of −1, it has 4 S at 2.45 Å, where Cd had 4 S at 2.53 Å. At a charge of +1, it has 4 S at 2.32 to 2.44 Å, where Cd had 4 S at 2.53 Å, and lies 0.4 Å off the site, and 2 S atoms have moved 1.0 to 1.1 Å off their sites, and two S have formed a bond of 2.11 Å. At a charge of 0 the defect has the localised hole. 62% of its orbital is on one S. The S's bond to Li, of 2.45 Å, lengthens by 0.55 Å, and its 3 bonds to Cd, of 2.50 Å, lengthen by 0.08 Å. The S moves 0.37 Å relative to those neighbours.", "These energies put the crystal 14 meV per atom above its competing phases of other formulas, which is within the functional's error, so it is taken as level with them, which narrows the chemical potentials' range or fixes them.", "At a charge of 0 the defect can capture an electron from the conduction-band bottom, which frees 2.10 eV. The atoms then move, by 4.1 amu^½ Å in mass-weighted distance, and give 0.59 eV to phonons, so the emission peaks at 1.50 eV. Of that relaxation, 0.12 eV is the correction for the cell's size, mostly for the ions' polarisation beyond it. The motion and its forces are only those within the cell. By the forces that set off that motion, the phonons' mean energy is 22 meV, and so the Huang–Rhys factor is 27. That makes the band 0.27 eV wide at half its height in the cold, and 0.42 eV at 300 K. The two states' parabolas cross 0.95 eV up, which is the classical barrier to capture without light. Any error in HSE06's gap passes into these energies. Stiff modes rule the phonons' mean energy, so the Huang–Rhys factor is a lower bound. In our tests in GaN, this method's emission peaks were 0.15 to 0.9 eV too low.", "With the Fermi level less than 0.84 eV below the conduction-band bottom its energy is below zero, so it would form until it had pushed the Fermi level back.", "The charge 0 is stable by only 0.04 eV, which is within this method's error, so it may not be stable at all. This Li has no valence electron left to give once the defect's charge is −1, so at +1 the further holes are on the host's atoms. Only the nearest neighbours are listed, so longer bonds may be left out. HSE06 often makes so wide a gap too narrow, by a few tenths of an eV or, in the widest, by over 2 eV, so levels may lie further from one edge or both than is given, and one just inside the true gap may be missed. The edges' error also passes into the formation energies of charged states, and of those with a shallow or localised carrier."]}, "run_times": {"this_property": ["Our DFT code, r²SCAN single point, 2 runs (10 atoms): 8 s (45 k-points) and 16 s (160 k-points) on 4 vCPUs (AMD EPYC).", "Our DFT code, r²SCAN single point with band energies, 2 runs (10 atoms, 45 k-points): 8 s (bands at 3 k-points) and 15 s (bands at 42 k-points) on 4 vCPUs (AMD EPYC).", "Our DFT code, HSE06 single point (10 atoms, 45 k-points): 36 s on 16 vCPUs (AMD EPYC).", "Our DFT code, r²SCAN single point with band energies (10 atoms, 5×5×5 k-mesh, bands at 4 k-points): 12 s on 4 vCPUs (AMD EPYC).", "Our DFT code, r²SCAN DFPT Γ-point phonons, permittivity and Born charges with their ground state (10 atoms, 81 k-points, further k-points of its own for the field's response): 50 s on 16 vCPUs (AMD EPYC).", "pydefect, finite-size charge corrections, 13 runs: 2 to 3 s each on 4 vCPUs (AMD EPYC), summing to 30 s.", "Its runs, timed or not, include those on the perfect crystal, and any on an element, but not those behind its hull of competing phases."]}}